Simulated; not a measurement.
{"formula": "LaCu2", "space_group": "P6/mmm", "property": "shifts of the vibrations at Γ with pressure", "method": {"name": "harmonic modes at Γ, from force constants by perturbation theory in r²SCAN, in cells with 2% less and more volume, with the shape and atoms relaxed", "program": "The DFT code, with our own scripts for the modes and their slopes", "known_error": "In our only test on a metal, Sb, the slope was nearly twice the measured one, while in 14 insulators without moments, half of 62 measured slopes, all under 10 cm⁻¹ per GPa, were met within 0.4."}, "notes": ["A Grüneisen parameter is −d ln ν/d ln V, and a slope is that times the frequency over the bulk modulus, both at zero pressure and 0 K.", "In our tests, two codes' Grüneisen parameters differed by up to 0.15 for lines above 170 cm⁻¹, and mostly by up to 0.4 for those from 90 to 150, and none under 90 was compared. For a line near 90 cm⁻¹ that pressure softens fast, they were −5.9 and −4.4.", "In our tests on 20 non-magnetic metals in r²SCAN, 1.5 times the k-points along each axis changed the highest line's Grüneisen parameter by 3% or less in 18, and by 10 and 14% in the other two.", "The k-points can move a metal's low modes far: in our tests a denser mesh raised one by half in one metal, and made a large imaginary one real in another."], "caution": "Some of these results are doubtful; see the notes after them.", "structure": {"cell": {"a": 4.297, "c": 3.872}, "sites": [["La", "1a", 0, 0, 0], ["Cu", "2d", "1/3", "2/3", 0.5]], "relaxed_in": "r²SCAN", "starting_structure": "a measured one from the Crystallography Open Database"}, "values": {"highest_mode_slope_cm-1_per_GPa": 4.1, "highest_mode_gruneisen_parameter": 1.52, "least_gruneisen_parameter_of_modes_from_50_cm-1": 0.8, "modes": [{"frequency_cm-1": 118, "symmetry": "E1u", "allowed_in": "infrared", "gruneisen_parameter": 2.0, "slope_cm-1_per_GPa": 3.5, "kinetic_energy_and_motion": "Cu 52%, La 48%"}, {"frequency_cm-1": 122, "symmetry": "B1g", "allowed_in": "neither Raman nor infrared", "gruneisen_parameter": 0.8, "slope_cm-1_per_GPa": 1.5, "kinetic_energy_and_motion": "Cu 100%"}, {"frequency_cm-1": 124, "symmetry": "A2u", "allowed_in": "infrared", "gruneisen_parameter": 2.2, "slope_cm-1_per_GPa": 4.0, "kinetic_energy_and_motion": "Cu 52%, La 48%"}, {"frequency_cm-1": 183, "symmetry": "E2g", "allowed_in": "Raman", "gruneisen_parameter": 1.52, "slope_cm-1_per_GPa": 4.1, "kinetic_energy_and_motion": "Cu 100%"}], "bulk_modulus_GPa": 68, "percent_change_of_axes_for_1_percent_of_volume": {"a": 0.18, "c": 0.64}}, "ground_state": {"method": "r²SCAN", "program": "dft", "energy_above_hull_meV_per_atom": 0, "magnetic_order": "none"}, "notes_on_the_results": {"notes": ["If it's really a metal, free electrons largely hide the infrared lines.", "A separate calculation of its harmonic spectrum, by frozen waves, found no imaginary mode at its own wavevectors."]}, "run_times": {"this_property": ["r²SCAN relaxation in a fixed cell, 7 runs (3 atoms, 4,352 k-points, 1 step): 5 to 10 s each on 16 vCPUs, summing to 45 s.", "r²SCAN DFPT Γ-point phonons with their ground state, 3 runs (3 atoms, 3,825 k-points): 3.0 to 3.2 min each on 16 vCPUs (AMD EPYC), summing to 9.3 min.", "Together these used 2.7 vCPU-hours."]}}